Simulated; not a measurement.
{"formula": "Rh2CuGa", "space_group": "Fm-3m", "property": "plasma frequency and Fermi velocity", "method": {"name": "r²SCAN", "program": "The DFT code and BoltzTraP2 26.3.1", "known_error": "In our tests on 28 metals, its plasma frequencies missed the measured ones by 13% in the median and were mostly too high, most of all in the magnets Fe and FeSn, at 1.7 and 2.6 times the measured."}, "notes": ["BoltzTraP2 interpolated the bands from 145 irreducible k-points. The sums over the Fermi surface are at 300 K, without spin–orbit coupling. The plasma frequency is Drude's, unscreened. All electrons are taken to have one mean free path λ, which isn't calculated. Correlations that make electrons heavier are left out."], "structure": {"cell": {"a": 5.936}, "sites": [["Rh", "8c", 0.25, 0.25, 0.25], ["Cu", "4a", 0, 0, 0], ["Ga", "4b", 0.5, 0.5, 0.5]], "relaxed_in": "r²SCAN", "starting_structure": "a calculated one from the Materials Project"}, "values": {"plasma_frequency_eV": 6.01, "rms_fermi_velocity_1e5_m_per_s": 4.84, "resistivity_times_mean_free_path_1e-16_ohm_m2": 7.28}, "ground_state": {"method": "r²SCAN", "program": "dft", "energy_above_hull_meV_per_atom": 18, "magnetic_order": "none"}, "notes_on_the_results": {"notes": ["On their own k-mesh, these sums have 0.77 states per eV and atom at the Fermi level."]}, "run_times": {"this_property": ["r²SCAN single point with band energies, 3 runs (4 atoms, 1,024 k-points): from 6 s (bands at 56 k-points) to 12 s (bands at 320 k-points) on 4 vCPUs (AMD EPYC), summing to 26 s.", "BoltzTraP2, band interpolation and Boltzmann transport, 2 runs (4 atoms, 6 bands): 10 s (56 irreducible k-points) and 10 s (145 irreducible k-points) on 4 vCPUs (AMD EPYC).", "Together these used 3.1 vCPU-minutes."]}}